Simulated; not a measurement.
{"material": "amorphous SiO₂/largely crystalline HfO₂ with an oxide layer of 75% Li and 25% Ta", "family": "dipole layers between amorphous silica and largely crystalline hafnia", "design": {"dopant": "Ta", "codopant": "Li", "share": 75}, "added_cations_1e14_per_cm2": {"Li": 5.44, "Ta": 1.81}, "method": "Learned potentials made this structure. NEP89 quenched the two films, and PET-MAD relaxed them, and then, with every mass set to 25 u, melted the middle of the stack at 5000 K, held it at 3200 K for 4.5 ps, cooled it to 1400 K in 9 ps and then to 100 K, and relaxed it. r²SCAN at 500 eV (PAW, Γ point, dipole correction) then relaxed it for up to 12 steps, towards 0.12 eV/Å. Atoms tagged 0 stayed where the potentials put them, and those tagged 2 moved as one body. The undoped stacks' and crystalline oxides' values were calculated beforehand in the DFT code, with the same PAW files. A threshold shift is the vacuum step of a blank, which is the same stack with a layer of HfO₂, less this stack's.", "check_against_measurements": "This method missed its check: for six elements, differences between mean shifts were 0.32 V off, where 0.25 was allowed and predicting no change gives 0.44. That supports a large change's direction, and not its size. The other quantities are unchecked. No measured shift was compared for Li.", "limits": "There is no silicon channel, gate metal or fixed charge, and the layer was put at the interface by hand. The potentials have no explicit long-range electrostatics. PET-MAD's energies favour large dipoles more than r²SCAN's do, so it probably exaggerates differences between layers. The slab's free faces can set its gap. The melt's height is fixed by an assumed volume for each oxide, which the added thickness mostly repeats.", "note": "This is one small glass. Its step scatters from glass to glass by 0.6 to 1.2 V, depending on the layer, so only the mean of many is a prediction. A state's shares are as the DFT code divides it among the atoms, and another division would give other shares.", "zero_of_the_shifts": "The blank only adds HfO₂ to HfO₂, which should shift nothing, yet its vacuum step lies 0.26 ± 0.05 V from that of the stack with no layer, for an unknown cause. So the zero of these shifts is unsure by about that much, and those from the blank were mostly more negative than the measured ones.", "threshold_shift_of_all_cells_V": {"mean": -0.899, "standard_error": 0.077, "cells": 127, "mean_from_the_stack_with_no_layer": -0.644}, "r2SCAN": {"vacuum_step_hafnia_less_silica_eV": -0.087, "slab_gap_eV": 3.774, "highest_filled_state_shares": {"O": 0.95, "Si": 0.0, "Hf": 0.05, "Li": 0.0, "Ta": 0.0}, "lowest_empty_state_shares": {"O": 0.37, "Si": 0.03, "Hf": 0.06, "Li": 0.03, "Ta": 0.51}, "threshold_shift_V": -1.015, "largest_force_left_eV_per_angstrom": 0.071, "dopants": {"Li": {"effective_coordination_number": 3.1, "oxygen_bond_angstrom": 1.941, "share_of_its_oxygens_on_Si": 0.59, "share_of_its_oxygens_on_Hf": 0.53}, "Ta": {"effective_coordination_number": 5.16, "oxygen_bond_angstrom": 1.959, "share_of_its_oxygens_on_Si": 0.45, "share_of_its_oxygens_on_Hf": 0.55}}, "Si_O_Si_bridges": 43, "oxygens_on_one_Si": 10, "O_O_bonds": 0}, "structure_from_the_learned_potentials": {"cell_angstrom": [10.5, 10.5, 28.0], "elements": "O Si O Si O O Si Si O Si O Si O O O O Si O O O O Si Si O O O Si O O O O O Si O O O O Si O O O O Si O O Si Si Si O O O Si O O Si O O O O O O Si Si O O O O O Si Si Si Si O O O O O Hf O Hf O Hf O O O O Hf O O O Hf O O O Hf Hf O O O O O Hf O O O Hf O O O O O Hf Hf Hf Hf Hf Hf O O Hf O O O O Hf Hf O Hf O O Hf O Hf O O O O Hf Hf Hf O O O O Li O Ta Li Li O O O Li O Li O O Li O Ta", "tags": "1100011110000011101010000110011010101000100101000000110010011111111111001212111211112212122112111112212212221221121221222122121222221111221212111111111111111111", "positions_angstrom": [[3.54, 10.328, 13.186], [6.738, 2.251, 12.554], [5.775, 4.204, 5.642], [0.482, 7.724, 6.285], [7.397, 4.171, 7.652], [2.647, 3.721, 10.099], [5.736, 0.028, 10.935], [4.739, 9.182, 13.47], [6.535, 3.836, 12.616], [7.151, 4.893, 6.205], [1.87, 5.605, 8.521], [2.647, 4.184, 8.531], [4.549, 8.046, 6.543], [10.038, 4.964, 7.517], [7.415, 2.765, 9.743], [4.489, 4.743, 14.879], [5.762, 6.999, 10.0], [0.224, 9.252, 5.741], [7.191, 7.804, 9.991], [6.677, 8.81, 7.656], [5.71, 1.529, 11.517], [1.114, 0.074, 6.194], [10.056, 5.0, 5.886], [2.691, 8.866, 8.446], [0.391, 0.531, 7.562], [3.758, 3.868, 12.47], [2.598, 3.095, 11.604], [0.072, 7.45, 7.861], [1.223, 1.496, 5.412], [10.211, 6.074, 10.01], [1.465, 3.39, 12.771], [8.544, 4.627, 5.381], [3.409, 9.096, 9.878], [0.797, 4.043, 5.405], [2.572, 1.483, 11.419], [3.434, 2.932, 5.697], [7.001, 10.314, 9.934], [5.918, 7.465, 7.174], [4.088, 4.281, 7.796], [10.306, 6.548, 5.403], [1.921, 9.439, 15.216], [8.363, 1.619, 7.747], [0.286, 5.98, 8.541], [9.801, 3.66, 10.86], [2.669, 10.062, 6.247], [0.072, 6.382, 14.042], [9.507, 0.617, 8.369], [7.537, 9.067, 9.002], [5.611, 6.534, 8.467], [2.092, 7.518, 6.233], [8.942, 9.605, 8.474], [4.738, 3.371, 6.599], [1.7, 5.926, 14.36], [9.719, 1.279, 9.852], [7.131, 2.637, 8.136], [1.788, 3.089, 7.659], [10.459, 5.75, 12.541], [5.706, 2.26, 7.37], [6.842, 6.506, 6.237], [0.033, 8.0, 14.012], [4.448, 10.33, 9.946], [8.794, 2.412, 10.561], [6.784, 5.412, 12.34], [5.649, 5.924, 11.199], [4.077, 7.707, 13.442], [4.323, 7.787, 10.289], [5.739, 9.46, 12.178], [2.303, 9.358, 11.03], [2.296, 0.057, 12.15], [9.654, 5.239, 11.263], [1.808, 2.898, 6.021], [3.081, 8.616, 6.881], [0.325, 0.238, 16.718], [1.939, 8.893, 22.615], [7.172, 8.076, 16.89], [5.439, 8.891, 22.611], [0.896, 0.082, 12.943], [0.15, 6.811, 18.538], [10.326, 3.083, 17.498], [3.69, 2.493, 22.177], [2.114, 2.503, 18.516], [3.848, 1.334, 18.495], [5.403, 7.833, 18.63], [2.215, 3.263, 15.52], [3.692, 3.963, 20.786], [7.191, 3.962, 20.795], [5.313, 4.399, 16.855], [1.948, 6.45, 22.559], [1.95, 7.833, 18.764], [0.189, 3.966, 20.798], [7.189, 2.489, 22.181], [0.114, 8.278, 17.062], [5.256, 10.441, 18.907], [8.939, 6.449, 22.566], [3.664, 6.735, 18.504], [0.284, 1.344, 18.446], [7.131, 0.139, 16.89], [7.095, 5.443, 16.755], [1.873, 5.332, 19.035], [1.943, 3.642, 22.607], [7.193, 1.236, 20.595], [5.449, 9.348, 17.132], [3.698, 6.491, 20.601], [0.182, 1.24, 20.6], [9.782, 1.202, 14.497], [5.442, 5.08, 21.083], [0.187, 9.211, 20.801], [7.192, 6.489, 20.604], [6.76, 6.322, 13.617], [3.688, 9.211, 20.794], [8.937, 3.64, 22.615], [9.016, 4.545, 16.725], [1.73, 4.104, 17.41], [3.691, 7.742, 22.188], [1.976, 9.272, 17.288], [0.189, 7.744, 22.194], [8.939, 5.081, 21.091], [1.913, 0.046, 18.919], [5.44, 1.197, 22.547], [7.189, 7.741, 22.191], [3.688, 1.236, 20.595], [9.198, 0.129, 18.877], [7.191, 9.208, 20.796], [5.441, 6.447, 22.56], [8.798, 9.314, 17.383], [0.188, 2.493, 22.185], [4.938, 2.651, 17.508], [5.44, 10.325, 21.078], [0.191, 6.492, 20.609], [8.937, 8.892, 22.619], [1.938, 10.328, 21.084], [5.437, 3.639, 22.608], [7.13, 6.698, 18.466], [3.636, 0.132, 16.92], [9.415, 5.698, 14.966], [8.841, 7.845, 18.82], [1.938, 1.201, 22.552], [8.938, 10.329, 21.084], [7.932, 1.165, 15.357], [1.942, 5.082, 21.085], [3.493, 5.237, 17.118], [8.935, 1.198, 22.558], [0.381, 5.54, 16.979], [5.457, 5.284, 18.798], [0.07, 2.035, 13.056], [8.282, 1.941, 12.027], [2.777, 4.333, 14.147], [2.719, 7.711, 14.833], [7.814, 6.971, 15.022], [5.258, 9.503, 14.959], [7.961, 2.972, 16.122], [8.109, 5.539, 11.432], [3.956, 6.717, 11.896], [6.599, 1.534, 13.974], [5.167, 6.504, 14.397], [8.889, 5.314, 18.706], [3.631, 8.036, 16.837], [3.482, 0.164, 15.098], [8.838, 9.564, 15.298], [0.138, 9.925, 14.694]]}, "structure_after_r2SCAN": {"cell_angstrom": [10.5, 10.5, 28.0], "elements": "O Si O Si O O Si Si O Si O Si O O O O Si O O O O Si Si O O O Si O O O O O Si O O O O Si O O O O Si O O Si Si Si O O O Si O O Si O O O O O O Si Si O O O O O Si Si Si Si O O O O O Hf O Hf O Hf O O O O Hf O O O Hf O O O Hf Hf O O O O O Hf O O O Hf O O O O O Hf Hf Hf Hf Hf Hf O O Hf O O O O Hf Hf O Hf O O Hf O Hf O O O O Hf Hf Hf O O O O Li O Ta Li Li O O O Li O Li O O Li O Ta", "tags": "1100011110000011101010000110011010101000100101000000110010011111111111001212111211112212122112111112212212221221121221222122121222221111221212111111111111111111", "positions_angstrom": [[3.537, 10.28, 13.146], [6.708, 2.215, 12.537], [5.775, 4.204, 5.642], [0.482, 7.724, 6.285], [7.397, 4.171, 7.652], [2.639, 3.697, 10.084], [5.721, 0.008, 10.918], [4.723, 9.115, 13.422], [6.522, 3.801, 12.595], [7.151, 4.893, 6.205], [1.87, 5.605, 8.521], [2.647, 4.184, 8.531], [4.549, 8.046, 6.543], [10.038, 4.964, 7.517], [7.398, 2.756, 9.736], [4.46, 4.657, 14.839], [5.765, 6.989, 10.002], [0.224, 9.252, 5.741], [7.191, 7.799, 9.986], [6.677, 8.81, 7.656], [5.686, 1.511, 11.482], [1.114, 0.074, 6.194], [10.056, 5.0, 5.886], [2.691, 8.866, 8.446], [0.391, 0.531, 7.562], [3.75, 3.768, 12.448], [2.576, 3.031, 11.578], [0.072, 7.45, 7.861], [1.223, 1.496, 5.412], [10.19, 6.065, 9.998], [1.429, 3.321, 12.725], [8.544, 4.627, 5.381], [3.406, 9.068, 9.878], [0.797, 4.043, 5.405], [2.545, 1.42, 11.372], [3.434, 2.932, 5.697], [6.993, 10.311, 9.921], [5.918, 7.465, 7.174], [4.088, 4.281, 7.796], [10.306, 6.548, 5.403], [1.901, 9.32, 15.149], [8.363, 1.619, 7.747], [0.286, 5.98, 8.541], [9.768, 3.649, 10.816], [2.669, 10.062, 6.247], [0.05, 6.282, 14.029], [9.507, 0.617, 8.369], [7.537, 9.067, 9.002], [5.611, 6.534, 8.467], [2.092, 7.518, 6.233], [8.942, 9.605, 8.474], [4.738, 3.371, 6.599], [1.67, 5.822, 14.356], [9.707, 1.265, 9.853], [7.131, 2.637, 8.136], [1.788, 3.089, 7.659], [10.468, 5.682, 12.514], [5.706, 2.26, 7.37], [6.842, 6.506, 6.237], [0.008, 7.896, 13.987], [4.442, 10.301, 9.922], [8.772, 2.395, 10.557], [6.76, 5.377, 12.33], [5.642, 5.889, 11.174], [4.047, 7.648, 13.36], [4.317, 7.758, 10.277], [5.734, 9.421, 12.141], [2.284, 9.306, 11.012], [2.278, 0.004, 12.131], [9.634, 5.216, 11.247], [1.808, 2.898, 6.021], [3.081, 8.616, 6.881], [0.322, 0.086, 16.652], [1.902, 8.7, 22.552], [7.134, 7.902, 16.833], [5.402, 8.698, 22.548], [0.886, 0.03, 12.93], [0.125, 6.635, 18.481], [10.293, 2.903, 17.45], [3.653, 2.301, 22.114], [2.08, 2.324, 18.454], [3.809, 1.159, 18.44], [5.366, 7.646, 18.572], [2.191, 3.117, 15.449], [3.655, 3.77, 20.724], [7.154, 3.769, 20.732], [5.289, 4.226, 16.81], [1.911, 6.257, 22.497], [1.924, 7.658, 18.697], [0.152, 3.773, 20.736], [7.152, 2.296, 22.119], [0.084, 8.112, 17.009], [5.216, 10.265, 18.846], [8.902, 6.256, 22.504], [3.628, 6.554, 18.444], [0.254, 1.168, 18.402], [7.094, -0.032, 16.855], [7.071, 5.279, 16.692], [1.828, 5.153, 18.972], [1.906, 3.449, 22.544], [7.156, 1.044, 20.533], [5.414, 9.18, 17.096], [3.66, 6.298, 20.538], [0.144, 1.047, 20.538], [9.711, 1.079, 14.468], [5.405, 4.888, 21.02], [0.15, 9.019, 20.739], [7.155, 6.297, 20.542], [6.698, 6.282, 13.606], [3.651, 9.018, 20.732], [8.9, 3.448, 22.552], [8.982, 4.364, 16.682], [1.694, 3.922, 17.361], [3.654, 7.55, 22.125], [1.952, 9.097, 17.227], [0.152, 7.552, 22.132], [8.902, 4.888, 21.028], [1.877, -0.136, 18.857], [5.403, 1.004, 22.484], [7.152, 7.549, 22.128], [3.651, 1.044, 20.533], [9.171, -0.052, 18.81], [7.154, 9.016, 20.734], [5.404, 6.254, 22.498], [8.756, 9.132, 17.339], [0.151, 2.3, 22.122], [4.891, 2.469, 17.421], [5.403, 10.132, 21.015], [0.154, 6.299, 20.547], [8.9, 8.7, 22.556], [1.901, 10.136, 21.021], [5.4, 3.446, 22.545], [7.096, 6.517, 18.414], [3.599, -0.036, 16.87], [9.384, 5.569, 14.918], [8.807, 7.655, 18.758], [1.9, 1.008, 22.489], [8.9, 10.136, 21.022], [7.86, 0.998, 15.312], [1.905, 4.889, 21.022], [3.46, 5.041, 17.082], [8.898, 1.006, 22.495], [0.345, 5.359, 16.923], [5.428, 5.092, 18.733], [0.063, 1.942, 13.083], [8.252, 1.908, 12.011], [2.753, 4.233, 14.118], [2.686, 7.612, 14.752], [7.756, 6.787, 15.051], [5.244, 9.41, 14.909], [7.915, 2.794, 16.086], [8.093, 5.532, 11.44], [3.924, 6.636, 11.848], [6.537, 1.473, 13.939], [5.104, 6.445, 14.399], [8.852, 5.122, 18.648], [3.604, 7.853, 16.76], [3.45, 0.08, 15.065], [8.808, 9.43, 15.264], [0.105, 9.819, 14.676]]}, "run_times": ["melt and quench of 2 cells with the learned potential PET-MAD, 64 runs (160 atoms): 2,686 to 5,239 s each on 4 vCPUs (AMD EPYC, Intel Xeon).", "r²SCAN relaxation, 127 runs (160 atoms): 99 to 911 s each on 16 vCPUs (AMD EPYC, Intel Xeon).", "HSE06 single point, 3 runs (160 atoms): 622 to 738 s each on 16 vCPUs (Intel Xeon)."]}